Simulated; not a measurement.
{"formula": "SrHfS3", "space_group": "R-3", "property": "electric field gradients and quadrupole couplings", "method": {"name": "r²SCAN+rVV10", "program": "dft", "known_error": "In our tests on 74 crystals, 83 quadrupole couplings of various elements lay typically 10% from the measured ones, and within 25% four times in five, though small ones can be far off."}, "notes": ["The gradients are for atoms at rest. Vzz is the tensor's principal value of largest size. A coupling is the size of eQVzz/h, for the isotope's tabulated quadrupole moment Q (Stone, IAEA, INDC(NDS)-0833, 2021).", "Spin–orbit coupling is left out, which can move the gradients at and beside Hf. In our tests it moved some heavy elements' by next to nothing, and Bi's in Bi₂Se₃ by over half.", "The remaining notes are on the crystal's structure and ground state.", "The gap in r²SCAN+rVV10 is typically 20 to 30% too narrow, by our tests."], "caution": "The crystal's structure or ground state is in some doubt; see the notes after the results.", "structure": {"cell": {"a": 6.753, "c": 19.009}, "sites": [["Sr", "6c", 0, 0, 0.1353], ["Hf", "6c", 0, 0, 0.3394], ["S", "18f", 0.0089, 0.4043, 0.9215]], "relaxed_in": "r²SCAN+rVV10", "starting_structure": "a calculated one from the Alexandria database"}, "values": {"sites": {"Sr": {"Vzz_1e21_V_per_m2": 1.75, "asymmetry": 0.0, "isotope": "87Sr", "quadrupole_coupling_size_MHz": 12.9, "highest_NQR_line_MHz": 2.15}, "Hf": {"Vzz_1e21_V_per_m2": -7.55, "asymmetry": 0.0, "isotope": "177Hf", "quadrupole_coupling_size_MHz": 615, "highest_NQR_line_MHz": 132}, "S": {"Vzz_1e21_V_per_m2": 0.71, "asymmetry": 0.51, "Vzz_axis": "at 36° to its shortest bond (to Hf)", "isotope": "33S", "quadrupole_coupling_size_MHz": 1.2, "highest_NQR_line_MHz": 0.625}}}, "ground_state": {"method": "r²SCAN+rVV10", "program": "dft", "energy_above_hull_meV_per_atom": 65, "magnetic_order": "none"}, "notes_on_the_results": {"notes": ["By Löwdin's projections, S's p orbital along the axis of Vzz holds 1.57 electrons, and the two across it 1.60 each on average. These counts move charge from anions to cations, so they compare only between sites with like neighbours, and to about 0.03 electron. In our tests an imbalance of under 0.2 electron followed the gradient poorly.", "The remaining notes are on the crystal's structure and ground state.", "The crystal lies 65 meV per atom above another structure of this formula, one from OQMD in space group Pnma."]}, "run_times": {"this_property": ["r²SCAN+rVV10 single point with electric field gradients (10 atoms, 196 k-points): 31 s on 4 vCPUs (AMD EPYC).", "r²SCAN+rVV10 single point (10 atoms, 196 k-points): 27 s on 4 vCPUs (AMD EPYC).", "Together these used 3.9 vCPU-minutes."]}}